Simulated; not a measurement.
{"formula": "Zr2MnNi3", "space_group": "P6_3/mmc", "property": "magnetic moments under pressure", "method": {"name": "r²SCAN, from cells of slightly less and more volume with the shape and atoms relaxed, at 0 K", "program": "dft", "known_error": "In our tests of r²SCAN on three strongly magnetic metals, the net moment's fall with pressure was within 12% of the measured one in two of them, but three times too small in YFe₂, and in 29 crystals whose d ln m/d ln V was 1 or more, another meta-GGA found no magnetic order in half, and typically differed by a factor of two in the rest."}, "notes": ["The remaining notes are on the crystal's structure and ground state.", "r²SCAN can give a metal moments that are too large, or that the real one lacks, and can choose the wrong order."], "structure": {"cell": {"a": 5.001, "c": 7.987}, "sites": [["Zr", "4f", "1/3", "2/3", 0.0615], ["Mn", "2a", 0, 0, 0], ["Ni", "6h", 0.8309, 0.6618, 0.25]], "relaxed_in": "r²SCAN", "starting_structure": "a calculated one from the Alexandria database"}, "values": {"log_moment_slope_with_log_volume": 1.27, "hydrostatic_bulk_modulus_GPa": 152}, "ground_state": {"method": "r²SCAN", "program": "dft", "energy_above_hull_meV_per_atom": 47, "magnetic_order": "antiferromagnetic"}, "notes_on_the_results": {"notes": ["With 2% less and more volume (steps of 0.02 in ln V), and the shape and atoms relaxed, in the same magnetic order, the pressure changes by +3.18 and −2.91 GPa, which is a bulk modulus of 152 GPa. Each 1% of volume changes a by 0.36% and c by 0.29%.", "The integral of the spin density's size, which is 0.91 μB per atom, changes by −2.54% when squeezed and by +2.54% when stretched, so d ln m/d ln V is 1.27."]}, "run_times": {"this_property": ["r²SCAN relaxation in a fixed cell, 6 runs (24 atoms, 240 k-points, spin-polarised): from 50 s (1 step) to 2.5 min (3 steps) on 16 vCPUs, summing to 9.4 min."]}}